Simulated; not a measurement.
{"property": "XPS core-level shifts at a defect", "host": "Hf₀.₅Zr₀.₅O₂ in hafnia's polar orthorhombic form, with Hf and Zr in alternate (001) planes", "formula": "HfZrO4", "space_group": "Pc", "defect": "Au on a site of Hf", "symbol": "Au_Hf(-3)", "charge": -3, "series": ["Core-level shifts of the host's atoms around a guest on a site of Hf in Hf₀.₅Zr₀.₅O₂ in hafnia's polar orthorhombic form, with Hf and Zr in alternate (001) planes"], "method": "Every value is calculated by DFT, and not measured, in the plane-wave PAW program VASP 6.6.1. The cell has 144 sites, on a lattice from r²SCAN in our DFT code, with one mean-value k-point, a cutoff of 410 eV and the PAW files Au, Hf_sv_GW, O and Zr_sv. The start is the lowest state of this charge in an earlier search of many sites, shapes and spins, in r²SCAN and HSE06. Its relaxation is in the meta-GGA r²SCAN, as a closed shell. That state's bonds, charges and core levels are used to choose at most three atoms, within 5.5 Å of the defect. On that structure, r²SCAN, the screened hybrid HSE06 and the GGA PBEsol give each one's binding energy as the difference of two total energies (ΔSCF), without and with a whole core hole. Its electron leaves the cell, the valence electrons relax, and the atoms and the other core electrons are held. The hole has no spin, and there is no spin–orbit coupling. Such an energy holds a constant of the PAW file, so only its shift is given, from a reference in the same supercell. Our own code aligns each cell with the perfect one by its far atoms' core levels, and takes out the potential of a charged defect's images, as Kumagai and Oba's point charges (Phys. Rev. B 89, 195205) in the crystal's calculated static permittivity. Bader charges are from critic2, with the smooth valence density summed in the whole density's basins, so they can differ from all-electron ones. The warm-ups start from neutral atoms' density, which in a charged cell draws a harmless warning from VASP's mixer (BRMIX).", "definitions": "A positive shift is to a higher binding energy. It's that between two peaks of one sample, with one Fermi level, in the limit of few defects. A defect that moves the Fermi level also moves all the peaks together, which isn't counted. A charged defect's own potential is counted, with no screening by free carriers or by a nearby defect of the other sign. The initial-state part is from the Kohn–Sham core level in the ground state, and the screening part is the rest, which is negative where the electrons screen the hole better than at the reference. The final state is the one that an SCF with a closed shell reached, and there are no satellites, widths or intensities. Few atoms lie beside a dilute defect, so a shift doesn't show that its peak could be seen. A small v is a vacancy.", "lab_check": "This method missed its lab check, whose mark was a mean miss of 25%. On 36 shifts of a host's atom with one or two known bonds changed, r²SCAN's mean miss was 0.63 eV, or 56% of the measured shifts' mean size (59% in HSE06 and 52% in PBEsol). Of the 34 that were measured at 0.3 eV or more, it gave 33 the right sign and 1 almost no shift, but it gave the smaller shift of Si–H in silicon the wrong sign. All are lines of O, C, Si, Ge or As, so no metal's line was checked, and none was measured at a lone defect in a bulk crystal. They are of the same bond at a surface, at an interface or in a film, where its strain, screening and charge differ. Our shift was too large in 13 of the 14 where our defect was charged (mostly O–H), and too small in 15 of the 22 where it was neutral. On 6 shifts between two forms of a guest, mostly in heavily doped or implanted samples, r²SCAN's mean miss was 2.55 eV (89%), with every sign right. Most of that miss is from two shifts in SiO₂ between forms of opposite charge, which it made about 2.5 times too large.", "known_error": "In our tests in r²SCAN, a cell about twice as large moved 35 shifts at 16 charged defects by a mean 0.02 eV (1.5% of their mean size) and at most 0.08, and 12 shifts at 6 neutral ones by a mean 0.04 eV (6%) and at most 0.15, at a deep defect in silicon. A cutoff of 600 eV with harder PAW files for the light elements moved 20 shifts by a mean 0.01 eV (0.7%). Like atoms' core levels in the perfect cells differ by up to 0.04 eV, and mostly by under 0.01, so a shift of under 0.1 eV means little. Searching 47 defects again, with three times the random moves, found a state that was over 0.1 eV lower at 5 of their 154 stable charges (3%), all in oxides.", "notes": ["Au's own line isn't given, as this defect is the reference for Au's other forms in this crystal."], "lines": [{"line": "O 1s", "atom": "O2", "which": "the O whose bonds the defect changes most, or one of several such, which is on or near a site of its own, 2.0 Å from the nearest part of the defect", "neighbours_in_r²SCAN": "1 Au at 2.02 Å, 2 Zr at 2.05 to 2.50 Å, 1 Hf at 2.19 Å and 2 O at 2.44 to 2.48 Å", "Bader_charge_in_r²SCAN_e": -1.2, "against": "the line of O on the same kind of site in the perfect crystal", "shift_eV": {"r²SCAN": -0.22, "HSE06": -0.23, "PBEsol": -0.13}, "shift_from_the_mean_line_of_all_its_sites_eV": {"r²SCAN": -0.44, "HSE06": -0.47, "PBEsol": -0.36}, "agreement_between_methods": "The three methods agree on the sign. They span 0.10 eV, or 52% of their mean size.", "parts_in_r²SCAN_eV": {"initial_state": 0.05, "screening": -0.27}, "alignment_and_images_included_in_r²SCAN_eV": -0.42, "reference_sites_in_r²SCAN": [{"share": 0.25, "neighbours": "2 Hf at 2.12 to 2.24 Å and 2 Zr at 2.15 to 2.26 Å", "Bader_charge_e": -1.34, "shift_from_the_mean_eV": 0.21}, {"share": 0.25, "neighbours": "2 Hf at 2.13 to 2.25 Å and 2 Zr at 2.13 to 2.26 Å", "Bader_charge_e": -1.34, "shift_from_the_mean_eV": 0.23}, {"is_this_atom's": true, "share": 0.25, "neighbours": "2 Hf at 2.04 to 2.13 Å and 1 Zr at 2.17 Å", "Bader_charge_e": -1.32, "shift_from_the_mean_eV": -0.22}, {"share": 0.25, "neighbours": "2 Zr at 2.04 to 2.16 Å and 1 Hf at 2.13 Å", "Bader_charge_e": -1.32, "shift_from_the_mean_eV": -0.22}]}, {"line": "Zr 3d", "atom": "Zr10", "which": "the Zr whose bonds the defect changes most, or one of several such, which is on or near a site of its own, 2.8 Å from the nearest part of the defect", "neighbours_in_r²SCAN": "7 O at 2.04 to 2.31 Å and 1 Au at 2.84 Å", "Bader_charge_in_r²SCAN_e": 2.6, "against": "the line of Zr in the perfect crystal", "shift_eV": {"r²SCAN": -0.61, "HSE06": -0.62, "PBEsol": -0.59}, "agreement_between_methods": "The three methods agree on the sign. They span 0.03 eV, or 5% of their mean size.", "parts_in_r²SCAN_eV": {"initial_state": -0.46, "screening": -0.15}, "alignment_and_images_included_in_r²SCAN_eV": -0.4, "reference_sites_in_r²SCAN": [{"neighbours": "7 O at 2.04 to 2.26 Å", "Bader_charge_e": 2.67}]}, {"line": "O 1s", "atom": "O6", "which": "of the O at and around the defect, the one with the largest initial-state shift, which is on or near a site of its own, 2.4 Å from the nearest part of the defect", "neighbours_in_r²SCAN": "2 Zr at 2.05 to 2.17 Å and 1 Hf at 2.07 Å", "Bader_charge_in_r²SCAN_e": -1.3, "against": "the line of O on the same kind of site in the perfect crystal", "shift_eV": {"r²SCAN": -1.13, "HSE06": -1.19, "PBEsol": -1.11}, "shift_from_the_mean_line_of_all_its_sites_eV": {"r²SCAN": -0.91, "HSE06": -0.95, "PBEsol": -0.88}, "agreement_between_methods": "The three methods agree on the sign. They span 0.08 eV, or 7% of their mean size.", "parts_in_r²SCAN_eV": {"initial_state": -1.06, "screening": -0.07}, "alignment_and_images_included_in_r²SCAN_eV": -0.4, "reference_sites_in_r²SCAN": [{"share": 0.25, "neighbours": "2 Hf at 2.12 to 2.24 Å and 2 Zr at 2.15 to 2.26 Å", "Bader_charge_e": -1.34, "shift_from_the_mean_eV": 0.21}, {"is_this_atom's": true, "share": 0.25, "neighbours": "2 Hf at 2.13 to 2.25 Å and 2 Zr at 2.13 to 2.26 Å", "Bader_charge_e": -1.34, "shift_from_the_mean_eV": 0.23}, {"share": 0.25, "neighbours": "2 Hf at 2.04 to 2.13 Å and 1 Zr at 2.17 Å", "Bader_charge_e": -1.32, "shift_from_the_mean_eV": -0.22}, {"share": 0.25, "neighbours": "2 Zr at 2.04 to 2.16 Å and 1 Hf at 2.13 Å", "Bader_charge_e": -1.32, "shift_from_the_mean_eV": -0.22}]}], "structure_in_r²SCAN": {"shape": "One Au lies between the sites, with 4 O at 2.02 to 2.61 Å and 1 Zr at 2.84 Å. A 7-fold site of Hf is empty, 1.06 Å from the Au. Of the host's other atoms, these have drawn together: O–Hf from 3.44 to 2.83 Å and Zr–O from 3.23 to 2.50 Å.", "largest_force_eV_per_Å": 0.03, "triplet_above_the_closed_shell_at_this_structure_and_k_point_eV": 3.19, "nearest_and_most_shifted_atoms": {"columns": "atom, x, y and z (Å from the defect's middle), Bader charge (e), and initial-state shift (eV; Hf 4f, O 1s and Zr 3d) from its own site in the perfect crystal, or for one of the defect's own atoms from its reference", "rows": ["Au1 -0.063 -0.483 0.208 +0.44 –", "O2 -1.172 -1.043 -1.389 -1.20 +0.05", "O3 0.514 -0.400 2.187 -1.19 +0.12", "O4 -1.487 1.504 1.111 -1.28 -0.94", "O5 1.381 1.912 1.146 -1.29 -0.89", "O6 1.308 1.990 -1.572 -1.30 -1.06", "O7 1.977 -0.659 -1.177 -1.24 -0.83", "O8 -1.656 1.658 -1.559 -1.27 -0.92", "O9 -2.193 -1.329 1.790 -1.32 -0.39", "Zr10 -0.318 -2.249 2.422 +2.60 -0.46", "Hf11 -2.568 -2.219 -0.173 +2.63 -0.07", "O12 1.301 -3.204 1.072 -1.35 -0.31", "Hf13 2.681 -2.218 -0.232 +2.61 -0.56", "Zr14 -0.268 2.749 2.254 +2.66 -0.50", "Zr15 -0.237 2.774 -2.661 +2.67 -0.60", "Zr16 2.371 0.524 2.361 +2.64 -0.57", "Zr17 2.352 0.497 -2.758 +2.66 -0.71", "Hf18 -2.578 2.817 -0.190 +2.64 -0.67"]}, "primitive_cell_Å": ["0.0000 5.0511 0.0000", "-0.0077 0.0000 5.0781", "5.2654 0.0000 -0.0080"], "supercell_matrix": [[-2, 1, -1], [1, -2, -1], [-1, -2, 1]], "nearest_image_Å": 12.5}, "run_times": ["r²SCAN relaxation in VASP, with core levels and a triplet's single point (144 atoms): 1,182 s on 16 vCPUs (Intel Xeon).", "r²SCAN relaxation of the perfect cell in VASP, with core levels (144 atoms): 748 s on 16 vCPUs (AMD EPYC).", "r²SCAN single point in VASP, and its Bader charges in critic2, 2 runs (144 atoms): 183 to 243 s each on 16 vCPUs (AMD EPYC).", "r²SCAN single points without a core hole and with each, in VASP, from a semilocal warm-up, 3 runs (144 atoms): 470 to 1,071 s each on 16 vCPUs (AMD EPYC, Intel Xeon).", "HSE06 single point without a core hole, in VASP, from a semilocal warm-up, 2 runs (144 atoms): 1,276 to 1,626 s each on 16 vCPUs (AMD EPYC).", "HSE06 single point with a core hole, in VASP, from a semilocal warm-up, 8 runs (144 atoms): 953 to 1,858 s each on 16 vCPUs (AMD EPYC, Intel Xeon).", "PBEsol single points without a core hole and with each, in VASP, from a semilocal warm-up, 3 runs (144 atoms): 459 to 933 s each on 16 vCPUs (AMD EPYC).", "PBEsol single point without a core hole, in VASP, from a semilocal warm-up (144 atoms): 122 s on 16 vCPUs (AMD EPYC)."]}